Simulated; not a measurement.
{"formula": "Ta2Te3S", "space_group": "P-1", "property": "Bader charges", "method": {"name": "r²SCAN+rVV10, with Bader's analysis of the density", "program": "our DFT code", "known_error": "In our tests on over 100 crystals, our DFT code's and VASP's mean charges of an element differed by 0.01 e in the median, and by about 0.3 e at most, in perchlorates, where our DFT code's match a calculation with all the electrons."}, "notes": ["Sites are numbered by element in the order of the structure's list, and are given only where an element's atoms differ by 0.05 e or more.", "A Bader charge is not an oxidation state: in a salt it's usually smaller, and in an alloy it also counts how the atoms share the space.", "Our own script averages the atoms' charges, and gives any maximum of the density on a bond between two like atoms of a non-metal or metalloid to those atoms.", "Electrons between the atoms, as in an electride, count as an atom's unless the density has a maximum there.", "The values leave out spin–orbit coupling."], "caution": "The crystal's structure or ground state is in some doubt; see the notes after the results.", "structure": {"cell": {"a": 6.996, "b": 7.31, "c": 7.463, "alpha": 79.81, "beta": 117.84, "gamma": 115.18}, "sites": [["Ta", "2i", 0.0264, 0.4908, 0.3048], ["Ta", "2i", 0.4698, 0.5043, 0.6873], ["Te", "2i", 0.1916, 0.1879, 0.4048], ["Te", "2i", 0.2742, 0.7407, 0.0797], ["Te", "2i", 0.2363, 0.27, 0.926], ["S", "2i", 0.2726, 0.7347, 0.5891]], "relaxed_in": "r²SCAN+rVV10", "starting_structure": "a calculated one from the Open Quantum Materials Database"}, "values": {"mean_charges_e": {"Ta": 1.37, "Te": -0.56, "S": -1.05}, "charges_of_unlike_sites_e": {"Ta1": 1.47, "Ta2": 1.27, "Te1": -0.57, "Te2": -0.59, "Te3": -0.53}, "mean_basin_volumes_Å3": {"Ta": 14.9, "Te": 32.8, "S": 24.4}}, "ground_state": {"method": "r²SCAN+rVV10", "program": "our DFT code", "energy_above_hull_meV_per_atom": 51, "magnetic_order": "none"}, "notes_on_the_results": {"notes": ["The remaining notes are on the crystal's structure and ground state.", "The crystal's relaxation moved far from the starting structure."]}, "run_times": {"this_property": ["Our DFT code, r²SCAN+rVV10 single point with Bader charges (12 atoms, 7×7×7 k-mesh): 36 s on 16 vCPUs (AMD EPYC)."]}}